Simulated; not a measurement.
{"formula": "Cs3PaPu3Se8", "space_group": "R-3m", "property": "Bader charges", "method": {"name": "r²SCAN+rVV10, with Bader's analysis of the density", "program": "our DFT code", "known_error": "In our tests on over 100 crystals, our DFT code's and VASP's mean charges of an element differed by 0.01 e in the median, and by about 0.3 e at most, in perchlorates, where our DFT code's match a calculation with all the electrons."}, "notes": ["A Bader charge is not an oxidation state: in a salt it's usually smaller, and in an alloy it also counts how the atoms share the space.", "Our own script averages the atoms' charges, and gives any maximum of the density on a bond between two like atoms of a non-metal or metalloid to those atoms.", "The values leave out spin–orbit coupling.", "The remaining notes are on the crystal's structure and ground state.", "Few compounds of Pa have been made, so a missing competing phase is likelier than usual.", "A partly filled 5f shell has several states in r²SCAN, and a calculation can end in one that is up to 0.1 eV per atom above the lowest, with another gap and another ranking of the magnetic orders.", "The ground state's moments on protactinium and plutonium are the spins alone, without the orbital moments that spin–orbit coupling brings. The real moments on protactinium and plutonium, and their order, may be quite different, or they may vanish.", "r²SCAN puts the filled 5f levels of protactinium and plutonium too high and the empty ones too low, so the real gap may be much wider than r²SCAN's.", "r²SCAN+rVV10 can choose the wrong magnetic order, or give one to a crystal that really has none."], "caution": "The crystal's structure or ground state is in some doubt; see the notes after the results.", "structure": {"cell": {"a": 8.561, "c": 25.21}, "sites": [["Cs", "9d", 0.5, 0, 0.5], ["Pa", "3a", 0, 0, 0], ["Pu", "9e", 0.5, 0, 0], ["Se", "6c", 0, 0, 0.2714], ["Se", "18h", 0.1626, 0.8374, 0.0616]], "relaxed_in": "r²SCAN+rVV10", "starting_structure": "a calculated one from the Alexandria database"}, "values": {"mean_charges_e": {"Cs": 0.79, "Pa": 2.11, "Pu": 1.74, "Se": -1.21}, "mean_basin_volumes_Å3": {"Cs": 38.6, "Pa": 21.4, "Pu": 22.0, "Se": 38.2}}, "ground_state": {"method": "r²SCAN+rVV10", "program": "our DFT code", "energy_above_hull_meV_per_atom": 2, "magnetic_order": "ferromagnetic", "kind_of_order_is_decided_in_this_method": false}, "notes_on_the_results": {"notes": ["The basins leave out 5% of the cell, where the density is under 0.001 electrons per bohr³.", "The remaining notes are on the crystal's structure and ground state.", "The magnetic order is undecided, since the lowest states are too close to rank with confidence."]}, "run_times": {"this_property": ["Our DFT code, r²SCAN+rVV10 single point with Bader charges (15 atoms, 98 k-points, spin-polarised): 2.0 min on 16 vCPUs (AMD EPYC)."]}}